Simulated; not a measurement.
{"formula": "LaAgBr4", "space_group": "C2/m", "property": "orbital make-up of the electronic states", "method": {"name": "r²SCAN+rVV10, with Löwdin's projections of the states", "program": "our DFT code", "known_error": "In our tests on 61 crystals, our DFT code and VASP agreed within 0.05 eV on a centre and 1 point on a share nine times in ten, but another choice of orbitals often changes a share by 10 to 60% of itself, and typically moves a centre by 0.1 eV, or by 0.3 for an early metal's d and 0.7 for a metal's p."}, "notes": ["Our DFT code projects the states on free atoms' orbitals, made orthogonal by Löwdin's method, and our own script averages over energy, so counts and shares are approximate.", "A shell's centre is the mean energy of the middle 80% of its filled states, over all its element's atoms, and its marks are the means around their 10% and 90% points. Its count includes its share of the bonds, so a formally empty shell has one too.", "Energies are from the valence-band top, and states are counted down to −12 eV, or −17 for La 5d and Br 4p. A shell may have gaps between its marks, so its centre is a mean and needn't be a level. Weight in a distant band can pull a mark far out, and the centre too.", "The shares of the highest filled and the lowest empty state are means over any states that are degenerate with them. Those within 0.3 eV can differ, since a flatter band nearby can outweigh that state.", "The rest of the states lies in shells that aren't named, such as most elements' outer s, or in no orbital, as between the atoms. Most metals' empty p shells aren't projected on, so their neighbours' counts and shares take in part of that weight.", "The d shell of La is wide enough to take in part of the neighbours' states, so its weight in the filled states can be too high.", "The f shell of La is empty in the free atom, so its count is mixed in from other states, and its weight in the filled states depends much on the projection.", "r²SCAN puts the empty f levels of La too low, so their share of the lowest empty states can be too high.", "These states are calculated without spin–orbit coupling, which would split Br 4p.", "The remaining notes are on the crystal's structure and ground state.", "r²SCAN+rVV10 puts Cu's and Ag's filled d levels too high, so such a compound's gap is typically 1 to 2 eV too narrow, and can close."], "values": {"filled_shells": {"Ag 4d": {"electrons_per_atom": 9.9, "centre_eV": -2.21, "lower_mark_eV": -3.3, "upper_mark_eV": -0.6}, "La 5d": {"electrons_per_atom": 1.6, "centre_eV": null, "lower_mark_eV": null, "upper_mark_eV": -1.9}, "La 4f": {"electrons_per_atom": 0.2, "centre_eV": -1.85, "lower_mark_eV": -3.0, "upper_mark_eV": -0.7}, "Br 4p": {"electrons_per_atom": 5.4, "centre_eV": -2.43, "lower_mark_eV": -3.6, "upper_mark_eV": -0.9}}, "shares_within_0.3_eV_of_the_valence_band_top_percent": {"Br 4p": 62, "Ag 4d": 35, "La 5d": 2, "La 4f": 1, "the rest": 1}, "shares_within_0.3_eV_of_the_conduction_band_bottom_percent": {"La 4f": 56, "La 5d": 37, "Br 4p": 4, "the rest": 3}, "shares_of_the_highest_filled_state_percent": {"Br 4p": 63, "Ag 4d": 35, "La 4f": 1}, "shares_of_the_lowest_empty_state_percent": {"La 5d": 84, "Br 4p": 7, "the rest": 8}}, "structure": {"cell": {"a": 14.245, "b": 4.363, "c": 6.901, "beta": 115.98}, "sites": [["Ag", "2a", 0, 0, 0], ["La", "2d", 0, 0.5, 0.5], ["Br", "4i", 0.1343, 0, 0.4698], ["Br", "4i", 0.3762, 0, 0.0364]], "relaxed_in": "r²SCAN+rVV10", "starting_structure": "a calculated one from the Alexandria database"}, "ground_state": {"method": "r²SCAN+rVV10", "program": "our DFT code", "energy_above_hull_meV_per_atom": 100, "magnetic_order": "none"}, "notes_on_the_results": {"notes": ["Part of La 5d lies far down, among the s bands, which pull its lower mark down to −13.9 eV, and can pull its centre too, which comes out at −4.00 eV, so neither is given as a value."]}, "run_times": {"this_property": ["Our DFT code, r²SCAN+rVV10 single point with density of states (6 atoms, 144 k-points, 1,764-point k-mesh for the density of states): 31 s on 16 vCPUs (Intel Xeon)."]}}